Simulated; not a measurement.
{"material": "amorphous Zn₇₈In₂₂ oxide", "nominal_atomic_percent": {"In": 10.43, "O": 52.61, "Zn": 36.97}, "how_its_cells_were_made": "The learned potential PET-MAD-S 1.6 cooled 6 melts of about 97 atoms (starting temperature 2900 to 3300 K) at 66 to 190 K/ps, with its pressure corrected to DFT's, to 45% of their starting temperature, and then to 300 K in a few ps. VASP, in r²SCAN+rVV10 without spin, then relaxed each glass's atoms and volume at 0 K. Springs kept the hot anions from pairing. So fast a quench leaves more disorder than a real glass has, and the composition may really crystallise or unmix.", "cell": "Number 3 of 6. One cell's values scatter about the glass's.", "atoms_in_the_cell": {"In": 10, "O": 51, "Zn": 36}, "structure": {"method": "A learned potential's quench, last relaxed in r²SCAN+rVV10 by our DFT code.", "cubic_cell_side_angstrom": 10.685, "positions_angstrom": {"In": [[1.39, 3.28, 2.44], [4.54, 5.15, 7.4], [4.39, 6.8, 10.13], [9.56, 3.14, 5.42], [2.27, 0.17, 8.25], [4.02, 8.49, 2.24], [4.34, 4.81, 2.53], [4.46, 10.11, 5.14], [5.3, 2.57, 5.46], [6.93, 10.45, 2.45]], "O": [[6.76, 10.44, 0.44], [1.42, 7.06, 5.96], [0.89, 9.4, 7.58], [3.28, 3.25, 1.41], [3.56, 9.69, 7.07], [6.07, 0.64, 5.6], [9.97, 9.81, 1.54], [0.33, 2.34, 4.0], [7.27, 2.63, 9.66], [10.51, 4.94, 5.15], [10.41, 2.19, 1.0], [7.05, 5.29, 7.77], [2.13, 1.09, 2.14], [8.69, 7.09, 1.8], [2.51, 4.58, 7.0], [1.94, 8.51, 2.02], [8.01, 9.48, 3.93], [0.69, 7.57, 10.11], [9.45, 0.94, 5.91], [1.36, 10.65, 10.17], [3.78, 1.04, 9.59], [7.8, 1.47, 3.16], [3.22, 6.11, 1.01], [6.26, 4.55, 1.52], [6.41, 7.03, 10.46], [5.15, 2.99, 3.43], [5.17, 5.27, 5.4], [9.24, 0.21, 9.07], [0.7, 4.91, 1.12], [4.5, 4.66, 9.59], [5.31, 6.87, 2.74], [4.88, 10.36, 2.84], [6.25, 9.9, 8.71], [3.96, 8.82, 0.09], [0.96, 10.08, 4.44], [0.09, 7.22, 3.51], [9.86, 3.26, 7.56], [5.82, 8.41, 5.8], [3.54, 8.35, 4.33], [8.74, 8.0, 9.51], [2.38, 5.0, 3.47], [8.2, 6.47, 4.79], [1.28, 1.57, 7.08], [1.99, 3.1, 9.53], [4.06, 7.16, 8.09], [9.12, 4.96, 9.89], [3.47, 1.31, 4.86], [5.04, 3.08, 7.38], [8.94, 3.98, 2.64], [7.47, 3.38, 5.19], [9.3, 8.41, 6.48]], "Zn": [[2.39, 8.04, 7.23], [7.66, 8.23, 5.46], [3.82, 2.78, 8.75], [7.13, 8.82, 10.11], [5.24, 8.75, 7.6], [1.93, 8.88, 0.06], [1.17, 3.49, 7.78], [10.22, 0.49, 0.05], [8.22, 3.79, 8.43], [10.06, 1.31, 7.75], [10.12, 6.77, 5.73], [10.44, 9.87, 5.9], [7.79, 6.34, 9.17], [7.36, 0.77, 9.3], [4.96, 10.39, 10.17], [6.92, 6.42, 1.64], [1.81, 5.2, 5.33], [9.77, 8.1, 0.5], [9.57, 1.87, 2.7], [7.09, 3.38, 3.07], [1.01, 10.25, 2.47], [3.89, 1.52, 2.89], [1.61, 8.21, 4.39], [9.45, 3.91, 0.77], [1.57, 1.21, 5.11], [7.15, 5.23, 5.79], [9.4, 8.5, 3.05], [9.39, 5.71, 3.36], [2.59, 4.5, 0.02], [1.48, 6.46, 2.19], [6.05, 3.82, 10.45], [2.35, 1.57, 0.24], [9.91, 8.94, 8.37], [0.08, 5.84, 10.15], [7.83, 0.56, 5.06], [4.96, 7.03, 4.73]]}}, "density": {"method": "The volume that VASP's r²SCAN+rVV10 gave after the learned potential's quench.", "known_error": "It was 4% from the measured density (root mean square) in 45 oxide glasses and dense films.", "g_per_cm3": 5.88}, "thermal_conductivity": {"method": "Calculated by the harmonic theory of Allen and Feldman, in r²SCAN+rVV10 without spin, by our plane-wave PAW DFT code. That relaxed the cell's atoms again at its volume, to 0.003 eV/Å, and found its force constants by perturbation theory, at 500 eV and Γ. They were interpolated to 4×4×4 wavevectors, with the long-ranged forces of the Born charges. A mode's diffusivity sums its couplings to the others by the heat flux, and we gave that sum's delta function a Gaussian's standard deviation of 0.95 meV, which is four spacings of the lower half of the modes. The modes have Bose–Einstein statistics, and the structure is frozen at every temperature. Anharmonicity, the long free paths of sound waves, any electrons' heat and a film's interfaces are left out.", "known_error": "It usually reads low, and it failed its check on films. For about 55 bulk oxide glasses at room temperature, it gave a median 0.8 of the measured value, and 0.65 to 1.1 for eight in ten. About a quarter of those were measured as diffusivities, which we multiplied by our own heat capacities. For 19 oxide and nitride films the median was 0.8 too, but that range was 0.5 to 1.6, and it predicted the changes between one laboratory's films no better than assuming none. In–Zn and In–Ga–Zn oxides read 0.45 to 0.75, and no oxide of Hf or Zr could be checked. Other temperatures are nearly unchecked, and the cold values can be much lower still, as Si₃N₄'s was at 100 K.", "cautions": ["Some of these results are doubtful; see the notes after them."], "at_300_k_w_per_m_k": 0.763, "along_x_y_and_z_at_300_k_w_per_m_k": [0.789, 0.798, 0.703], "by_temperature_w_per_m_k": {"100 K": 0.456, "150 K": 0.585, "200 K": 0.669, "250 K": 0.725, "300 K": 0.763, "400 K": 0.808, "500 K": 0.832, "600 K": 0.845}, "notes_on_the_results": {"cautions": ["In this cell, the Bragg reflections are near or over our limit for a glass, so there may be some crystalline order."]}}, "dielectric_response": {"method": "Perturbation theory in r²SCAN+rVV10 by our DFT code, on a shifted 2×2×2 mesh, with the ions' part from the harmonic modes at Γ. One soft mode can dominate that part in a cell.", "known_error": "These weren't themselves checked against measurements. In 356 oxide cells both constants were a median 2% above those of a method in VASP, whose static constant erred by about 25% against measured oxides. That one was 1.6 to 1.8 times too high for five of nine films with much La or Zr, and only 0.4 to 0.6 of the four highest measured constants, those of Nb₂O₅, SrTa₂O₆, LaLuO₃ and a bismuth borate.", "electronic_dielectric_constant": 4.46, "static_dielectric_constant": 12.5, "mean_born_charges_e": {"In": 3.16, "O": -2.09, "Zn": 2.08}}, "notes_on_the_results": {"remarks": ["1 of the 6 melts showed Bragg peaks at first, and ended amorphous only when cooled again, faster."]}, "run_times": ["r²SCAN+rVV10 relaxation, perturbation theory with a field and Allen–Feldman sums in our DFT code (97 atoms): 679 s on 16 vCPUs (AMD EPYC)."]}